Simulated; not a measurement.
{"formula": "Ba8AgAu2", "space_group": "C2/m", "property": "orbital make-up of the electronic states", "method": {"name": "r²SCAN, with Löwdin's projections of the states", "program": "our DFT code", "known_error": "In our tests on 61 crystals, our DFT code and VASP agreed within 0.05 eV on a centre and 1 point on a share nine times in ten, but another choice of orbitals often changes a share by 10 to 60% of itself, and typically moves a centre by 0.1 eV, or by 0.3 for an early metal's d and 0.7 for a metal's p."}, "notes": ["Our DFT code projects the states on free atoms' orbitals, made orthogonal by Löwdin's method, and our own script averages over energy, so counts and shares are approximate.", "A shell's centre is the mean energy of the middle 80% of its filled states, over all its element's atoms, and its marks are the means around their 10% and 90% points. Its count includes its share of the bonds, so a formally empty shell has one too.", "Energies are from the Fermi level, and states are counted down to −12 eV, or −17 for Ba 5p. A shell may have gaps between its marks, so its centre is a mean and needn't be a level. Weight in a distant band can pull a mark far out, and the centre too.", "These states are calculated without spin–orbit coupling, which would split Au 5d and Ba 5p.", "The remaining notes are on the crystal's structure and ground state.", "r²SCAN can give a metal moments that are too large, or that the real one lacks, and can choose the wrong order."], "caution": "The crystal's structure or ground state is in some doubt; see the notes after the results.", "structure": {"cell": {"a": 21.988, "b": 5.62, "c": 8.048, "beta": 99.57}, "sites": [["Ba", "4i", 0.0855, 0, 0.4102], ["Ba", "4i", 0.1698, 0, 0.9636], ["Ba", "4i", 0.285, 0, 0.6525], ["Ba", "4i", 0.45, 0, 0.1964], ["Ag", "2a", 0, 0, 0], ["Au", "4i", 0.2976, 0, 0.2531]], "relaxed_in": "r²SCAN", "starting_structure": "a calculated one from the Alexandria database"}, "values": {"filled_shells": {"Ba 5p": {"electrons_per_atom": 6.0, "centre_eV": -14.58, "lower_mark_eV": -14.9, "upper_mark_eV": -14.2}, "Ag 4d": {"electrons_per_atom": 9.9, "centre_eV": -4.84, "lower_mark_eV": -4.9, "upper_mark_eV": -4.8}, "Au 5d": {"electrons_per_atom": 9.8, "centre_eV": -4.46, "lower_mark_eV": -4.5, "upper_mark_eV": -4.4}}, "shares_at_the_fermi_level_percent": null}, "ground_state": {"method": "r²SCAN", "program": "our DFT code", "energy_above_hull_meV_per_atom": 66, "magnetic_order": "ferromagnetic", "kind_of_order_is_decided_in_this_method": false}, "notes_on_the_results": {"notes": ["A run for this analysis departs from the ground state's: a moment differs by 0.63 μB. So one of the two isn't converged, or they are in different states. For that reason its figures, which follow, don't count as the crystal's values. States at the Fermi level, per eV and per atom of each element: Ba 5d 1.090, Ag 4d 0.028 and Au 5d 0.045. So the states there are 81% Ba 5d, 1% Au 5d and 18% in other orbitals. The d shell of Ba is wide enough to take in part of its neighbours' states, so its share can be too high. All the states, of both spins, per eV and atom: 0.984 at the Fermi level. Below it they average 0.913 over 0.3 eV and 0.764 over 1.5 eV, and above it 1.183 and 1.286. Within 1.5 eV of the Fermi level, and averaged over about 0.1 eV, that density is highest (1.61) at +1.25 eV. It is lowest (0.26) at the lower end of that range.", "The remaining notes are on the crystal's structure and ground state.", "In its magnetic order, a distortion shifts atoms by up to 0.07 Å, which is averaged out in the structure that is given."]}, "run_times": {"this_property": ["Our DFT code, r²SCAN single point with density of states, 4 runs (11 atoms, 1,296-point k-mesh for the density of states, spin-polarised): from 12 min (245 k-points) to 38 min (700 k-points) on 32 vCPUs, summing to 92 min.", "Our DFT code, r²SCAN single point with density of states, 2 runs (11 atoms, 700 k-points, 1,296-point k-mesh for the density of states, spin-polarised): 42 to 43 min each on 16 vCPUs (AMD EPYC).", "Our DFT code, r²SCAN single point with density of states, with its SCF unconverged (11 atoms, 700 k-points, 1,296-point k-mesh for the density of states, spin-polarised): 27 min on 16 vCPUs (AMD EPYC).", "Together these used 79 vCPU-hours.", "Of these, the runs added for the analysis of the shells (methods run: r²SCAN) used 41 vCPU-hours.", "Of these, the runs added for the analysis of the Fermi level (methods run: r²SCAN) used 38 vCPU-hours.", "A calculation may also rest on runs that weren't added for it."]}}